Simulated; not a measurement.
{"formula": "Cs2NaPbF6", "space_group": "Fm-3m", "property": "band gap", "method": {"name": "HSE06, without phonons or spin–orbit coupling, but for the values that name the coupling", "program": "dft", "known_error": "We have no test on such magnets, and in our tests on 44 magnetic insulators of 3d metals HSE06 missed the measured gap by 0.7 eV on average."}, "notes": ["Whether the gap is direct is judged in the zone of the magnetic cell, which is twice as large as the crystal's primitive cell and folds its bands.", "That is with the moments along c, and is only an estimate, since a magnet's band edges may be other states in the two methods.", "The remaining notes are on the crystal's structure and ground state.", "r²SCAN can choose the wrong magnetic order, or give one to a crystal that really has none."], "caution": "The crystal's structure or ground state is in some doubt; see the notes after the results.", "structure": {"cell": {"a": 9.108}, "sites": [["Cs", "8c", 0.25, 0.25, 0.25], ["Na", "4a", 0, 0, 0], ["Pb", "4b", 0.5, 0.5, 0.5], ["F", "24e", 0.2533, 0, 0]], "relaxed_in": "r²SCAN", "starting_structure": "a calculated one from the Materials Project"}, "values": {"band_gap_eV": 1.27, "gap_type": "indirect", "least_direct_gap_eV": 1.54, "band_gap_with_spin_orbit_eV": 1.27, "sizes_of_the_largest_moments_within_atomic_spheres_μB": {"Pb": 0.19, "F": 0.1}}, "ground_state": {"method": "r²SCAN", "program": "dft", "energy_above_hull_meV_per_atom": 23, "band_gap_eV": 0.39, "band_gap_with_spin_orbit_eV": 0.39, "magnetic_order": "antiferromagnetic"}, "notes_on_the_results": {"notes": ["Spin–orbit coupling doesn't change the gap in r²SCAN on this structure, and so is taken not to change HSE06's.", "The coupling changes the ground state's gap by at most a third, and on average narrows its direct gaps by under a third of the least one, so the bands are taken not to be inverted by it.", "The remaining notes are on the crystal's structure and ground state.", "By the formula's charges, its Pb has a partly filled s shell, so in the real crystal those ions may split into two valences, and have no moments. In our tests the lowest forms of BaBiO₃, SrBiO₃ and BiO₂ had two Bi sites and no moments."]}, "run_times": {"this_property": ["HSE06 single point with band energies (20 atoms, 32 k-points, bands at 2 k-points, spin-polarised): 36 s on 16 vCPUs (Intel Xeon)."]}}